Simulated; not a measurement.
{"formula": "Y2MnPt4Al3", "space_group": "P-4m2", "property": "orbital make-up of the electronic states", "method": {"name": "r²SCAN, with Löwdin's projections of the states", "program": "our DFT code", "known_error": "In our tests on 61 crystals, our DFT code and VASP agreed within 0.05 eV on a centre and 1 point on a share nine times in ten, but another choice of orbitals often changes a share by 10 to 60% of itself, and typically moves a centre by 0.1 eV, or by 0.3 for an early metal's d and 0.7 for a metal's p."}, "notes": ["Our DFT code projects the states on free atoms' orbitals, made orthogonal by Löwdin's method, and our own script averages over energy, so counts and shares are approximate.", "A shell's centre is the mean energy of the middle 80% of its filled states, over all its element's atoms, and its marks are the means around their 10% and 90% points. Its count includes its share of the bonds, so a formally empty shell has one too.", "Energies are from the Fermi level, and states are counted down to −12 eV, or −17 for Y 4d and Al 3p. A shell may have gaps between its marks, so its centre is a mean and needn't be a level. Weight in a distant band can pull a mark far out, and the centre too.", "Densities of states are of both spins, and are converged to about 5%, except beside narrow peaks and in dips. Those at the Fermi level are averaged over about 0.1 eV, so beside a steep edge they take in its tail.", "The rest of the states lies in shells that aren't named, such as most elements' outer s, or in no orbital, as between the atoms. Most metals' empty p shells aren't projected on, so their neighbours' counts and shares take in part of that weight.", "The d shell of Y is wide enough to take in part of the neighbours' states, so its weight in the filled states and at the Fermi level can be too high.", "These states are calculated without spin–orbit coupling, which would split Pt 5d.", "The remaining notes are on the crystal's structure and ground state.", "r²SCAN can give a metal moments that are too large, or that the real one lacks, and can choose the wrong order."], "values": {"filled_shells": {"Y 4d": {"electrons_per_atom": 2.0, "centre_eV": -2.7, "lower_mark_eV": -6.3, "upper_mark_eV": -0.2}, "Mn 3d": {"electrons_per_atom": 5.5, "centre_eV": -3.19, "lower_mark_eV": -4.9, "upper_mark_eV": -1.4}, "Pt 5d": {"electrons_per_atom": 9.0, "centre_eV": -4.08, "lower_mark_eV": -5.7, "upper_mark_eV": -2.5}, "Al 3p": {"electrons_per_atom": 2.3, "centre_eV": -3.52, "lower_mark_eV": -6.5, "upper_mark_eV": -0.5}}, "states_at_the_fermi_level_per_eV_per_atom": 0.54, "mean_states_per_eV_per_atom_in_ranges_from_the_fermi_level": {"−1.5 to 0 eV": 0.41, "−0.3 to 0 eV": 0.54, "0 to 0.3 eV": 0.49, "0 to 1.5 eV": 0.57}, "shares_at_the_fermi_level_percent": {"Y 4d": 32, "Al 3p": 23, "Pt 5d": 15, "Mn 3d": 10, "the rest": 20}, "states_at_the_fermi_level_per_eV_per_atom_of_its_element": {"Y 4d": 0.87, "Mn 3d": 0.56, "Pt 5d": 0.2, "Al 3p": 0.42}}, "structure": {"cell": {"a": 4.111, "c": 10.801}, "sites": [["Y", "2g", 0, 0.5, 0.2495], ["Mn", "1a", 0, 0, 0], ["Pt", "1c", 0.5, 0.5, 0.5], ["Pt", "1d", 0, 0, 0.5], ["Pt", "2g", 0, 0.5, 0.8573], ["Al", "1b", 0.5, 0.5, 0], ["Al", "2g", 0, 0.5, 0.6306]], "relaxed_in": "r²SCAN", "starting_structure": "a calculated one from the Alexandria database"}, "ground_state": {"method": "r²SCAN", "program": "our DFT code", "energy_above_hull_meV_per_atom": 32, "magnetic_order": "antiferromagnetic"}, "notes_on_the_results": {"notes": ["Within 1.5 eV of the Fermi level the density of states, per eV and atom and averaged over about 0.1 eV, is highest (0.68) at +0.45 eV. Within 1.5 eV of the Fermi level it is lowest (0.29) at −1.40 eV."]}, "run_times": {"this_property": ["Our DFT code, r²SCAN single point with density of states (20 atoms, 7×7×7 k-mesh, 12×12×12 k-mesh for the density of states, spin-polarised): 7.2 min on 16 vCPUs (Intel Xeon)."]}}